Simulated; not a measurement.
{"formula": "BaBiO2Cl", "space_group": "Cmcm", "property": "infrared spectrum", "method": {"name": "r²SCAN, from the harmonic vibrations at Γ and the Born charges", "program": "dft", "known_error": "In our tests of r²SCAN on 200 measured infrared and Raman lines of 41 crystals, half of the frequencies were within 1.6% and nine in ten within 7%, soft ones worst, but no intensity was compared with a measurement."}, "notes": ["By symmetry, the optical modes are 4Ag + 5B1g + 2B2g + 4B3g, seen in Raman spectra alone; 4B1u + 4B2u + 3B3u, seen in infrared spectra alone; and Au, seen in neither.", "Only a few kinds of bond are examined in naming a mode's motion, so it may also stretch others.", "The lines are at their harmonic, transverse frequencies. Stability away from Γ wasn't calculated. Intensities are areas, averaged over directions and for a mole of the formula as it's written. A relative one has the largest as 100, and is null where symmetry forbids the line. Brackets give the direction of the field that is absorbed. Only the main shares of the kinetic energy are given.", "The values leave out spin–orbit coupling.", "The remaining notes are on the crystal's structure and ground state.", "With spin–orbit coupling a gap in r²SCAN is usually too narrow, so it needn't be nearer the real one than the gap without."], "values": {"infrared_active_lines": 11, "strongest_line_cm-1": 303, "its_intensity_km_per_mol": 1260, "total_intensity_km_per_mol": 2750, "highest_polar_longitudinal_frequency_cm-1": 583, "lines": [{"frequency_cm-1": 78, "symmetry": "B1u (∥ c)", "relative_intensity": 0, "raman_active": false, "kinetic_energy": "Bi 43%, Ba 42%"}, {"frequency_cm-1": 80, "symmetry": "B1g", "relative_intensity": null, "raman_active": true, "kinetic_energy": "Bi 84%"}, {"frequency_cm-1": 87, "symmetry": "B3u (∥ a)", "relative_intensity": 5, "raman_active": false, "kinetic_energy": "Cl 91%"}, {"frequency_cm-1": 92, "symmetry": "B3g", "relative_intensity": null, "raman_active": true, "kinetic_energy": "Ba 81%"}, {"frequency_cm-1": 93, "symmetry": "B1g", "relative_intensity": null, "raman_active": true, "kinetic_energy": "Ba 87%"}, {"frequency_cm-1": 97, "symmetry": "Ag", "relative_intensity": null, "raman_active": true, "kinetic_energy": "Cl 61%, Ba 29%"}, {"frequency_cm-1": 105, "symmetry": "B2u (∥ b)", "relative_intensity": 4, "raman_active": false, "kinetic_energy": "Cl 74%, Bi 23%"}, {"frequency_cm-1": 108, "symmetry": "B2u (∥ b)", "relative_intensity": 6, "raman_active": false, "kinetic_energy": "Ba 63%, Bi 20%, Cl 16%"}, {"frequency_cm-1": 111, "symmetry": "B1g", "relative_intensity": null, "raman_active": true, "kinetic_energy": "Cl 99%"}, {"frequency_cm-1": 115, "symmetry": "Ag", "relative_intensity": null, "raman_active": true, "kinetic_energy": "Ba 51%, Cl 39%"}, {"frequency_cm-1": 120, "symmetry": "B1u (∥ c)", "relative_intensity": 9, "raman_active": false, "kinetic_energy": "Cl 78%, Ba 20%"}, {"frequency_cm-1": 133, "symmetry": "B3u (∥ a)", "relative_intensity": 7, "raman_active": false, "kinetic_energy": "Ba 64%, Bi 31%"}, {"frequency_cm-1": 136, "symmetry": "B3g", "relative_intensity": null, "raman_active": true, "kinetic_energy": "Cl 91%"}, {"frequency_cm-1": 163, "symmetry": "Ag", "relative_intensity": null, "raman_active": true, "kinetic_energy": "Bi 79%, Ba 20%"}, {"frequency_cm-1": 175, "symmetry": "B3g", "relative_intensity": null, "raman_active": true, "kinetic_energy": "Bi 87%"}, {"frequency_cm-1": 177, "symmetry": "B2g", "relative_intensity": null, "raman_active": true, "kinetic_energy": "O 100%"}, {"frequency_cm-1": 228, "symmetry": "B1u (∥ c)", "relative_intensity": 5, "raman_active": false, "kinetic_energy": "O 95%"}, {"frequency_cm-1": 252, "symmetry": "B1g", "relative_intensity": null, "raman_active": true, "kinetic_energy": "O 95%"}, {"frequency_cm-1": 303, "symmetry": "B1u (∥ c)", "relative_intensity": 100, "raman_active": false, "kinetic_energy": "O 93%", "motion": "stretches Bi–O"}, {"frequency_cm-1": 326, "symmetry": "Au", "relative_intensity": null, "raman_active": false, "kinetic_energy": "O 100%", "motion": "stretches Bi–O"}, {"frequency_cm-1": 373, "symmetry": "B3u (∥ a)", "relative_intensity": 54, "raman_active": false, "kinetic_energy": "O 87%", "motion": "stretches Bi–O"}, {"frequency_cm-1": 389, "symmetry": "B2u (∥ b)", "relative_intensity": 17, "raman_active": false, "kinetic_energy": "O 94%"}, {"frequency_cm-1": 405, "symmetry": "B2g", "relative_intensity": null, "raman_active": true, "kinetic_energy": "O 100%", "motion": "stretches Bi–O"}, {"frequency_cm-1": 434, "symmetry": "B1g", "relative_intensity": null, "raman_active": true, "kinetic_energy": "O 99%", "motion": "stretches Bi–O"}, {"frequency_cm-1": 478, "symmetry": "B3g", "relative_intensity": null, "raman_active": true, "kinetic_energy": "O 99%", "motion": "stretches Bi–O"}, {"frequency_cm-1": 535, "symmetry": "Ag", "relative_intensity": null, "raman_active": true, "kinetic_energy": "O 99%", "motion": "stretches Bi–O"}, {"frequency_cm-1": 563, "symmetry": "B2u (∥ b)", "relative_intensity": 12, "raman_active": false, "kinetic_energy": "O 96%", "motion": "stretches Bi–O"}]}, "structure": {"cell": {"a": 5.919, "b": 13.066, "c": 5.712}, "sites": [["Ba", "4c", 0, 0.1186, 0.25], ["Bi", "4c", 0, 0.4244, 0.25], ["O", "8e", 0.2743, 0, 0], ["Cl", "4c", 0, 0.7535, 0.25]], "relaxed_in": "r²SCAN", "starting_structure": "a calculated one from the Materials Project"}, "ground_state": {"method": "r²SCAN", "program": "dft", "energy_above_hull_meV_per_atom": 0, "magnetic_order": "none"}, "notes_on_the_results": {"notes": ["The Born charges, as means over directions and each element's atoms, are 2.79 for Ba, 3.37 for Bi, −2.34 for O and −1.48 for Cl. A line's dipole needn't follow from the mean Born charges, since their principal values run from 2.24 to 4.96 for Bi and from −3.23 to −1.46 for O.", "The remaining notes are on the crystal's structure and ground state.", "Without spin–orbit coupling, a wide gap in r²SCAN of an oxide of Bi is typically within about 10% of the measured edge of absorption."]}, "run_times": {"this_property": ["r²SCAN DFPT Γ-point phonons, permittivity and Born charges with their ground state (10 atoms, 48 k-points, further k-points of its own for the field's response): 24 s on 16 vCPUs (AMD EPYC)."]}}